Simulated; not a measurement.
{"formula": "Rb3RuF6", "space_group": "P-1", "property": "refractive index and optical absorption", "method": {"name": "r²SCAN by independent particles, moved to HSE06's gap, without excitons, local fields, phonons or spin–orbit coupling", "program": "our DFT code", "known_error": "We have no test on magnets, and in our tests on 54 other crystals with direct gaps over 1.2 eV, it missed the refractive index measured below the gap by 3% on average."}, "notes": ["The onsets share the error of HSE06's gap. In our one test on a magnet of a 4d or 5d metal HSE06's gap was about 2 eV wider than the measured one, and in 44 magnetic insulators of 3d metals it missed by 0.7 eV on average.", "Coordinates of k are in the reciprocal axes of the conventional cell.", "The remaining notes are on the crystal's structure and ground state.", "r²SCAN can choose the wrong magnetic order, or give one to a crystal that really has none."], "caution": "Some of these results are doubtful; see the notes after them.", "values": {"refractive_index_at_long_wavelengths": 1.49, "electronic_permittivity": 2.23, "refractive_index_at_589_nm": 1.5, "refractive_index_at_589_nm_by_polarisation": {"at 39° from b": 1.5, "at 5° from a": 1.5, "at 50° from c": 1.51}, "birefringence_at_long_wavelengths": 0.012, "birefringence_at_589_nm": 0.013, "abbe_number": null, "onset_of_direct_absorption_at_1_per_μm_eV": 7.08, "onset_above_band_gap_eV": 4.34, "onset_of_direct_absorption_at_10_per_μm_eV": 7.36, "direct_absorption_at_589_nm_per_μm": 0, "efficiency_of_an_ideal_solar_cell_0.5_μm_thick_by_direct_absorption_percent": 0.3}, "structure": {"cell": {"a": 6.163, "b": 6.289, "c": 6.592, "alpha": 61.04, "beta": 62.5, "gamma": 62.08}, "sites": [["Rb", "1a", 0, 0, 0], ["Rb", "2i", 0.2574, 0.234, 0.2695], ["Ru", "1h", 0.5, 0.5, 0.5], ["F", "2i", 0.2082, 0.3645, 0.6466], ["F", "2i", 0.2745, 0.7676, 0.6695], ["F", "2i", 0.3825, 0.7402, 0.2081]], "relaxed_in": "r²SCAN", "starting_structure": "a calculated one from the Alexandria database"}, "ground_state": {"method": "r²SCAN", "program": "our DFT code", "energy_above_hull_meV_per_atom": 14, "magnetic_order": "ferromagnetic", "kind_of_order_is_decided_in_this_method": false}, "notes_on_the_results": {"notes": ["Every transition is moved up by 1.87 eV, which makes the least direct gap 2.74 eV, as in HSE06. That is also its band gap.", "The transition across r²SCAN's least direct gap, at the zone-boundary point k = (0, 0.5, 0.5), is forbidden or nearly so: its Kane energy 2|p|²/m is under 0.01 eV. No transition at that point up to 3.0 eV higher has a mean Kane energy of 1 eV.", "Direct absorption that is under 1 per μm, but can still matter in a thick piece, begins at the least direct gap of 2.74 eV.", "Some polarisation reaches 1 per μm at 5.88 eV, but from 5.94 to 7.07 eV none does, and only at 7.28 eV do they all. The first polarisation lies at 27° from a and the last at 57° from b, 69° apart. In between, the strongest absorption falls back to 0.17 per μm, at 6.01 eV.", "Up to 10 eV, the mean ε₂, smoothed by 0.1 eV, has peaks of 1.1 at 7.5 eV and 2.2 at 9.4 eV.", "The mean index rises by 0.0075 from 656 to 486 nm, for an Abbe number of 67.3, which doesn't count, since the crystal absorbs at or near those wavelengths.", "Sunlight (AM1.5G) offers 3.7 mA/cm² above the band gap of 2.74 eV, of which a film 500 nm thick on a mirror, with no reflection at its front, absorbs 0.1. With only the radiative loss of a perfect absorber with that gap, a film's efficiency would be 0.3%. That is as uncertain as the absorption near the edge.", "The shift exceeds the gap that it corrects, so the strength of the absorption near the edge is uncertain. Where that absorption is strong, the index is uncertain too, even at long wavelengths. In a magnet one shift for all transitions is crude, and those within an ion's own shell, which colour many such crystals, are missing.", "A weaker band lies below the main absorption, and the onset at 1 per μm may be either's.", "The remaining notes are on the crystal's structure and ground state.", "Only estimates put some other structures of this formula higher, so one may still be lower. They rest partly on a stored DFT result in VASP's r²SCAN+rVV10, shifted by a fit to the scale of our DFT code's r²SCAN, and partly on a structure that a learned potential relaxed, and DFT didn't.", "The magnetic order is undecided, since the lowest states are too close to rank with confidence.", "The gap depends on the order: in r²SCAN and on the same k-points, another state, with opposed spins and no net moment, has a gap that is 0.06 eV wider.", "Without a U, the gap in r²SCAN of a compound with moments on an open d shell can be several times too narrow.", "The ground state leaves out spin–orbit coupling, which is strong on Ru, and can change or remove the moments, and with them the order and any gap."]}, "run_times": {"this_property": ["Our DFT code, HSE06 single point with band energies (10 atoms, 48 k-points, bands at 5 k-points, spin-polarised): 31 s on 16 vCPUs (AMD EPYC).", "Our DFT code, r²SCAN single point with independent-particle optics (10 atoms, 210 k-points, 105-point k-mesh for the optics, 86 bands, k·p interpolation between the k-points, spin-polarised): 36 s on 16 vCPUs (AMD EPYC).", "Our DFT code, r²SCAN single point with independent-particle optics (10 atoms, 210 k-points, 1 k-point for the optics, 20 empty bands, spin-polarised): 29 s on 16 vCPUs (AMD EPYC).", "Together these used 26 vCPU-minutes."]}}